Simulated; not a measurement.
{"formula": "Mg2B2O5", "space_group": "P-1", "property": "elastic stiffness", "method": {"name": "r²SCAN, from the stresses under strains of about 1% with the atoms relaxed, at 0 K", "program": "dft", "known_error": "In our tests of r²SCAN on semiconductors and insulators without moments, the bulk modulus was typically 6% from the measured one (167 crystals), and the shear modulus 4%, mostly too high (57)."}, "notes": ["The constants are the independent ones, in Voigt's notation, with x along a and y in the plane of a and b.", "The first three moduli are a polycrystal's, as Hill's means of Reuss's and Voigt's bounds, and they give the sound speeds and the Debye temperature. The hydrostatic bulk modulus is a single crystal's, in the limit of zero pressure. The minimum conductivity is Cahill's estimate of what vibrations alone would carry in the same solid fully disordered, at high temperature, and isn't the crystal's.", "An elastically stable crystal can still have unstable vibrations.", "The remaining notes are on the crystal's structure and ground state.", "The gap in r²SCAN is typically 20 to 30% too narrow, by our tests."], "structure": {"cell": {"a": 3.111, "b": 6.162, "c": 9.202, "alpha": 104.43, "beta": 90.26, "gamma": 92.08}, "sites": [["Mg", "2i", 0.2313, 0.2098, 0.3543], ["Mg", "2i", 0.2657, 0.6271, 0.8973], ["B", "2i", 0.1644, 0.1205, 0.8308], ["B", "2i", 0.1995, 0.6817, 0.3569], ["O", "2i", 0.0632, 0.8618, 0.3001], ["O", "2i", 0.2357, 0.3042, 0.9466], ["O", "2i", 0.2416, 0.4775, 0.2583], ["O", "2i", 0.2708, 0.7249, 0.5053], ["O", "2i", 0.2771, 0.9069, 0.8197]], "relaxed_in": "r²SCAN", "starting_structure": "a measured one from the Crystallography Open Database"}, "values": {"bulk_modulus_GPa": 129, "shear_modulus_GPa": 66.4, "young_modulus_GPa": 170, "poisson_ratio": 0.28, "elastically_stable": true, "elastic_constants_GPa": {"C11": 182, "C12": 67.3, "C13": 72.6, "C22": 304, "C23": 94.9, "C33": 277, "C44": 86.8, "C55": 54.9, "C66": 54.6, "C14": -4.0, "C15": 12.0, "C16": -6.7, "C24": 10.0, "C25": 2.2, "C26": -48.7, "C34": 27.2, "C35": 28.4, "C36": 8.8, "C45": -14.6, "C46": 11.4, "C56": -8.0}, "density_g_per_cm3": 2.92, "hydrostatic_bulk_modulus_GPa": 121, "bulk_modulus_bounds_GPa": [121, 137], "shear_modulus_bounds_GPa": [58.4, 74.5], "universal_anisotropy_index": 1.5, "bulk_over_shear_modulus": 1.94, "young_moduli_along_x_y_z_GPa": [154, 209, 197], "linear_compressibilities_along_x_y_z_per_TPa": [4.06, 2.11, 2.11], "longitudinal_sound_speed_km_per_s": 8.62, "transverse_sound_speed_km_per_s": 4.77, "mean_sound_speed_km_per_s": 5.31, "debye_temperature_K": 747, "minimum_lattice_thermal_conductivity_W_per_m_K": 2.3}, "measured": ["Measured on Mg2B2O5 (phase not stated): Young's modulus 264.6 GPa (single crystal, whiskers, presumably along whisker axis).", "Measured: density 2.92 g/cm³ (triclinic)."], "ground_state": {"method": "r²SCAN", "program": "dft", "energy_above_hull_meV_per_atom": 0, "magnetic_order": "none"}, "run_times": {"this_property": ["r²SCAN relaxation in a fixed cell for the elastic constants, 13 runs (18 atoms, 112 k-points): from 22 s to 54 s (both of those: 5 steps) on 4 vCPUs, summing to 8.0 min."]}}